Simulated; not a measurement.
{"formula": "La4Te3S", "space_group": "R-3m", "property": "plasma frequency and Fermi velocity", "method": {"name": "r²SCAN+rVV10", "program": "The DFT code and BoltzTraP2 26.3.1", "known_error": "In our tests on 28 metals, its plasma frequencies missed the measured ones by 13% in the median and were mostly too high, most of all in the magnets Fe and FeSn, at 1.7 and 2.6 times the measured."}, "notes": ["BoltzTraP2 interpolated the bands from 5753 irreducible k-points. The sums over the Fermi surface are at 300 K, without spin–orbit coupling. The plasma frequency is Drude's, unscreened. All electrons are taken to have one mean free path λ, which isn't calculated. Correlations that make electrons heavier are left out."], "structure": {"cell": {"a": 4.423, "c": 44.586}, "sites": [["La", "6c", 0, 0, 0.133], ["La", "6c", 0, 0, 0.376], ["Te", "3a", 0, 0, 0], ["Te", "6c", 0, 0, 0.2458], ["S", "3b", 0, 0, 0.5]], "relaxed_in": "r²SCAN+rVV10", "starting_structure": "a calculated one from the Alexandria database"}, "values": {"plasma_frequency_eV": 2.82, "rms_fermi_velocity_1e5_m_per_s": 4.1, "resistivity_times_mean_free_path_1e-16_ohm_m2": 27.5, "lowest_plasma_frequency_eV": 2.41, "highest_plasma_frequency_eV": 3.01, "resistivity_times_mean_free_path_along_best_axis_1e-16_ohm_m2": 25.1, "resistivity_times_mean_free_path_along_worst_axis_1e-16_ohm_m2": 34.1}, "ground_state": {"method": "r²SCAN+rVV10", "program": "dft", "energy_above_hull_meV_per_atom": 16, "magnetic_order": "none"}, "notes_on_the_results": {"notes": ["The plasma frequency is 3.01 eV in the ab plane and 2.41 along c, with a root mean square of 2.82. On their own k-mesh, these sums have 0.57 states per eV and atom at the Fermi level.", "The resistivity times λ is 25.1 × 10⁻¹⁶ Ω m² in the ab plane and 34.1 along c, with a harmonic mean of 27.5."]}, "run_times": {"this_property": ["r²SCAN+rVV10 single point with band energies, 13 runs (8 atoms, 196 k-points): from 8 s (bands at 48 k-points) to 62 s (bands at 1,909 k-points) on 16 vCPUs (AMD EPYC), summing to 6.9 min.", "BoltzTraP2, band interpolation and Boltzmann transport, 5 runs (8 atoms, 6 bands): from 4 s (48 irreducible k-points) to 32 s (1,909 irreducible k-points) on 4 vCPUs (AMD EPYC), summing to 52 s.", "BoltzTraP2, band interpolation and Boltzmann transport (8 atoms, 6 bands, 5,753 irreducible k-points): 1.9 min on 32 vCPUs (Intel Xeon).", "Together these used 2.9 vCPU-hours."]}}